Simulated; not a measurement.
{"material": "amorphous SiO₂/largely crystalline HfO₂ with an oxide layer of Gd", "family": "dipole layers between amorphous silica and largely crystalline hafnia", "design": {"dopant": "Gd", "codopant": null, "share": 50}, "added_cations_1e14_per_cm2": {"Gd": 7.26}, "method": "Learned potentials made this structure. NEP89 quenched the two films, and PET-MAD relaxed them, and then, with every mass set to 25 u, melted the middle of the stack at 5000 K, held it at 3200 K for 4.5 ps, cooled it to 1400 K in 9 ps and then to 100 K, and relaxed it. r²SCAN in VASP at 420 eV (PAW, Γ point, dipole correction) then relaxed it for up to 12 steps, towards 0.12 eV/Å. Atoms tagged 0 stayed where the potentials put them, and those tagged 2 moved as one body. A threshold shift is the vacuum step of a blank, which is the same stack with a layer of HfO₂, less this stack's. The learned potential is poor for open 4f shells, so it melted Y in place of Gd, and only the DFT relaxation tells the two apart. There Gd is trivalent, with its 4f electrons held in the core, so their levels are left out of the gap. Our DFT code has no PAW file of Eu, Gd or Yb with 4f in the core, so VASP calculated these cells. The undoped ones are our DFT code's.", "check_against_measurements": "This method missed its check: for six elements, differences between mean shifts were 0.32 V off, where 0.25 was allowed and predicting no change gives 0.44. That supports a large change's direction, and not its size. The other quantities are unchecked. Measured with Gd alone, in other stacks: about −0.35 V from a cap of unknown dose, though +0.11 V without the gate's silicon overlayer (Caraveo-Frescas et al., Applied Physics Letters, 2012).", "limits": "There is no silicon channel, gate metal or fixed charge, and the layer was put at the interface by hand. The potentials have no explicit long-range electrostatics. PET-MAD's energies favour large dipoles more than r²SCAN's do, so it probably exaggerates differences between layers. The slab's free faces can set its gap. The melt's height is fixed by an assumed volume for each oxide, which the added thickness mostly repeats.", "note": "This is one small glass. Its step scatters from glass to glass by 0.6 to 1.2 V, depending on the layer, so only the mean of many is a prediction. A state's shares are of its weight inside VASP's PAW spheres, and another division would give other shares.", "zero_of_the_shifts": "The blank only adds HfO₂ to HfO₂, which should shift nothing, yet its vacuum step lies 0.26 ± 0.05 V from that of the stack with no layer, for an unknown cause. So the zero of these shifts is unsure by about that much, and those from the blank were mostly more negative than the measured ones.", "threshold_shift_of_all_cells_V": {"mean": -0.396, "standard_error": 0.07, "cells": 127, "mean_from_the_stack_with_no_layer": -0.132}, "r2SCAN": {"vacuum_step_hafnia_less_silica_eV": -3.002, "slab_gap_eV": 2.797, "highest_filled_state_shares": {"Si": 0.01, "O": 0.96, "Hf": 0.0, "Gd": 0.03}, "lowest_empty_state_shares": {"Si": 0.0, "O": 0.14, "Hf": 0.86, "Gd": 0.0}, "threshold_shift_V": 1.494, "largest_force_left_eV_per_angstrom": 0.203, "dopants": {"Gd": {"effective_coordination_number": 4.77, "oxygen_bond_angstrom": 2.277, "share_of_its_oxygens_on_Si": 0.71, "share_of_its_oxygens_on_Hf": 0.32}}, "Si_O_Si_bridges": 38, "oxygens_on_one_Si": 20, "O_O_bonds": 0}, "structure_from_the_learned_potentials": {"cell_angstrom": [10.5, 10.5, 29.0], "elements": "Si O O O O O O Si O Si O O Si O Si Si O O O O O O O Si O Si Si Si O Si O O Si O Si O O O Si Si O O O O O O Si Si O O O O O O Si Si O O O O O Si Si O O O O Si O Si O Si O Hf Hf O Hf Hf Hf O O Hf Hf O O Hf Hf O Hf O O O O O O O Hf O Hf Hf O O O Hf O O O O O O Hf O O Hf O O O Hf O O O Hf O O O Hf O Hf O O O O O O O Hf Hf O Hf Hf O O O O O O O Gd Gd O O Gd O Gd Gd Gd O O O Gd Gd O O O", "tags": "00010101010100010110011010101001110000010110100111100011001011001011111012222121222122121121212221111221221122111111122222211221112121211221211111111111111111111111", "positions_angstrom": [[4.192, 7.309, 6.141], [10.113, 2.678, 6.817], [5.676, 0.878, 5.019], [4.229, 4.475, 12.005], [7.445, 2.252, 6.525], [6.162, 2.569, 11.816], [2.158, 2.069, 6.296], [6.785, 1.068, 12.138], [2.629, 6.923, 5.914], [2.781, 3.106, 15.57], [1.363, 6.406, 8.242], [2.116, 5.255, 10.444], [7.486, 5.762, 8.476], [6.693, 7.176, 8.362], [5.198, 10.013, 5.838], [8.73, 0.26, 9.661], [8.448, 8.192, 6.275], [7.594, 5.166, 9.947], [0.029, 6.868, 10.788], [10.499, 6.681, 5.874], [5.989, 3.708, 5.151], [3.636, 3.122, 10.093], [2.433, 7.834, 10.401], [3.377, 1.341, 7.091], [0.05, 0.446, 12.646], [1.363, 6.176, 6.614], [0.271, 9.78, 13.773], [5.959, 2.256, 5.902], [3.994, 3.613, 16.567], [1.162, 3.162, 6.977], [6.44, 9.789, 6.86], [0.239, 5.586, 13.036], [1.467, 6.684, 9.902], [2.447, 0.021, 11.563], [8.837, 1.728, 7.122], [5.156, 6.067, 5.782], [8.263, 9.516, 8.678], [6.666, 4.734, 7.522], [5.213, 7.354, 8.979], [0.409, 4.789, 14.443], [4.788, 8.552, 5.235], [5.329, 0.27, 12.249], [4.701, 5.791, 9.733], [4.737, 2.256, 7.002], [10.303, 0.013, 10.15], [1.644, 3.34, 8.533], [6.424, 5.077, 5.928], [7.05, 6.985, 13.339], [7.079, 5.433, 13.924], [3.385, 2.026, 14.513], [10.113, 3.427, 14.504], [8.926, 6.031, 7.792], [8.643, 1.626, 8.73], [3.774, 10.405, 6.508], [3.643, 4.794, 10.528], [10.183, 6.981, 12.376], [4.245, 7.67, 7.739], [7.83, 5.786, 5.427], [5.175, 8.532, 10.011], [1.404, 4.589, 6.291], [1.647, 2.275, 16.444], [0.924, 0.514, 11.254], [8.938, 6.659, 6.282], [8.978, 0.225, 6.51], [1.673, 10.064, 14.464], [2.813, 1.052, 8.589], [2.059, 4.44, 14.864], [2.333, 2.32, 9.508], [1.349, 2.042, 10.767], [4.876, 7.975, 15.076], [8.627, 7.25, 12.9], [8.029, 9.513, 7.067], [0.75, 1.626, 19.849], [9.624, 1.502, 23.554], [4.376, 9.335, 22.453], [0.878, 7.896, 23.977], [6.125, 1.5, 23.555], [0.78, 3.014, 18.31], [9.624, 6.751, 23.553], [4.363, 9.613, 20.241], [2.626, 8.219, 22.161], [7.874, 9.338, 22.456], [2.626, 6.748, 23.55], [4.345, 4.63, 20.094], [0.872, 5.456, 23.92], [0.875, 4.085, 22.451], [9.681, 5.673, 19.823], [7.87, 5.458, 23.926], [2.672, 0.735, 19.912], [1.259, 8.186, 16.725], [7.876, 2.65, 23.98], [9.552, 9.506, 18.265], [6.126, 2.971, 22.165], [0.385, 8.265, 13.13], [7.877, 7.9, 23.981], [4.375, 7.896, 23.979], [7.874, 4.088, 22.454], [5.736, 7.252, 18.916], [7.816, 8.231, 18.648], [6.225, 0.541, 19.846], [7.893, 9.592, 20.335], [2.626, 2.968, 22.159], [4.373, 2.647, 23.979], [4.454, 8.715, 18.402], [7.87, 0.209, 23.929], [9.613, 0.249, 21.969], [0.903, 6.875, 20.2], [6.296, 9.682, 18.321], [0.878, 2.647, 23.978], [2.621, 0.244, 21.968], [0.921, 8.341, 18.731], [7.962, 6.825, 20.084], [2.717, 10.069, 18.224], [2.419, 5.608, 19.827], [9.623, 4.318, 18.33], [4.485, 9.069, 16.305], [9.815, 7.114, 18.338], [0.876, 9.335, 22.452], [9.624, 8.223, 22.165], [6.121, 0.248, 21.969], [0.872, 0.206, 23.922], [4.375, 4.086, 22.452], [2.622, 5.494, 21.967], [7.708, 3.316, 16.32], [1.912, 4.875, 18.008], [6.126, 6.748, 23.553], [6.119, 5.497, 21.967], [6.297, 5.63, 19.914], [2.729, 2.436, 18.738], [0.907, 9.666, 20.283], [4.376, 0.205, 23.924], [6.477, 7.924, 14.585], [6.126, 8.221, 22.165], [4.527, 1.69, 20.141], [9.613, 5.498, 21.968], [7.956, 3.048, 18.312], [9.591, 0.437, 19.728], [9.625, 2.972, 22.165], [2.626, 1.499, 23.552], [4.59, 3.142, 18.52], [4.375, 5.454, 23.923], [7.719, 7.183, 16.883], [7.872, 4.301, 20.254], [0.876, 4.293, 20.289], [0.192, 5.951, 15.573], [3.885, 8.262, 13.883], [9.576, 1.786, 17.884], [3.949, 8.804, 11.684], [2.37, 6.283, 16.386], [6.058, 6.977, 12.113], [7.958, 1.627, 19.918], [9.68, 7.86, 16.007], [7.587, 1.218, 13.53], [6.624, 5.38, 16.078], [2.829, 0.133, 15.949], [8.856, 1.814, 15.071], [6.115, 1.915, 18.216], [2.926, 7.276, 18.624], [6.23, 4.54, 18.207], [4.002, 2.043, 12.272], [6.418, 4.802, 11.64], [7.753, 0.473, 10.943], [9.614, 9.875, 14.92], [4.61, 6.534, 15.866]]}, "structure_after_r2SCAN": {"cell_angstrom": [10.5, 10.5, 29.0], "elements": "Si O O O O O O Si O Si O O Si O Si Si O O O O O O O Si O Si Si Si O Si O O Si O Si O O O Si Si O O O O O O Si Si O O O O O O Si Si O O O O O Si Si O O O O Si O Si O Si O Hf Hf O Hf Hf Hf O O Hf Hf O O Hf Hf O Hf O O O O O O O Hf O Hf Hf O O O Hf O O O O O O Hf O O Hf O O O Hf O O O Hf O O O Hf O Hf O O O O O O O Hf Hf O Hf Hf O O O O O O O Gd Gd O O Gd O Gd Gd Gd O O O Gd Gd O O O", "tags": "00010101010100010110011010101001110000010110100111100011001011001011111012222121222122121121212221111221221122111111122222211221112121211221211111111111111111111111", "positions_angstrom": [[4.192, 7.309, 6.141], [10.113, 2.678, 6.817], [5.676, 0.878, 5.019], [4.33, 4.428, 11.95], [7.445, 2.252, 6.525], [6.308, 2.441, 11.792], [2.158, 2.069, 6.296], [6.932, 0.951, 12.137], [2.629, 6.923, 5.914], [3.361, 2.933, 15.416], [1.363, 6.406, 8.242], [2.213, 5.181, 10.372], [7.486, 5.762, 8.476], [6.693, 7.176, 8.362], [5.198, 10.013, 5.838], [8.804, 0.248, 9.615], [8.448, 8.192, 6.275], [7.702, 5.124, 9.915], [0.17, 6.834, 10.708], [10.499, 6.681, 5.874], [5.989, 3.708, 5.151], [3.772, 3.135, 9.966], [2.579, 7.717, 10.427], [3.377, 1.341, 7.091], [0.211, 0.34, 12.491], [1.363, 6.176, 6.614], [0.684, 9.73, 13.585], [5.959, 2.256, 5.902], [4.617, 3.457, 16.356], [1.162, 3.162, 6.977], [6.44, 9.789, 6.86], [0.753, 5.522, 12.88], [1.59, 6.622, 9.848], [2.57, -0.05, 11.332], [8.837, 1.728, 7.122], [5.156, 6.067, 5.782], [8.263, 9.516, 8.678], [6.666, 4.734, 7.522], [5.213, 7.354, 8.979], [0.997, 4.632, 14.23], [4.788, 8.552, 5.235], [5.483, 0.147, 12.262], [4.776, 5.807, 9.711], [4.737, 2.256, 7.002], [10.423, 0.059, 9.99], [1.644, 3.34, 8.533], [6.424, 5.077, 5.928], [7.46, 6.918, 13.173], [7.466, 5.343, 13.716], [3.905, 1.821, 14.379], [10.685, 3.28, 14.203], [8.926, 6.031, 7.792], [8.643, 1.626, 8.73], [3.774, 10.405, 6.508], [3.751, 4.768, 10.474], [10.561, 6.889, 12.308], [4.245, 7.67, 7.739], [7.83, 5.786, 5.427], [5.216, 8.541, 10.011], [1.404, 4.589, 6.291], [2.206, 2.17, 16.297], [1.062, 0.496, 11.083], [8.938, 6.659, 6.282], [8.978, 0.225, 6.51], [2.145, 10.128, 14.042], [2.813, 1.052, 8.589], [2.645, 4.255, 14.648], [2.417, 2.362, 9.476], [1.511, 2.066, 10.794], [5.439, 7.864, 15.004], [9.06, 7.171, 12.916], [8.029, 9.513, 7.067], [1.451, 1.488, 19.641], [10.343, 1.394, 23.279], [5.095, 9.227, 22.178], [1.596, 7.788, 23.702], [6.844, 1.392, 23.28], [1.461, 2.884, 18.111], [10.343, 6.643, 23.278], [5.071, 9.498, 20.02], [3.345, 8.111, 21.886], [8.593, 9.23, 22.181], [3.344, 6.64, 23.275], [5.042, 4.496, 19.848], [1.59, 5.348, 23.645], [1.594, 3.977, 22.176], [10.402, 5.566, 19.546], [8.589, 5.35, 23.651], [3.355, 0.613, 19.658], [1.958, 8.164, 16.436], [8.595, 2.542, 23.705], [10.243, 9.368, 18.044], [6.844, 2.863, 21.89], [0.797, 8.155, 13.09], [8.595, 7.791, 23.706], [5.093, 7.788, 23.704], [8.592, 3.98, 22.179], [6.397, 7.118, 18.738], [8.515, 8.125, 18.41], [6.927, 0.421, 19.59], [8.605, 9.464, 20.09], [3.344, 2.86, 21.884], [5.092, 2.539, 23.704], [5.142, 8.57, 18.227], [8.589, 0.101, 23.654], [10.332, 0.141, 21.694], [1.61, 6.754, 19.925], [6.994, 9.536, 18.115], [1.596, 2.539, 23.703], [3.339, 0.136, 21.693], [1.625, 8.232, 18.477], [8.676, 6.682, 19.78], [3.378, 9.906, 18.023], [3.124, 5.484, 19.552], [10.316, 4.185, 18.101], [5.213, 8.973, 16.218], [10.549, 6.983, 18.052], [1.594, 9.227, 22.177], [10.342, 8.115, 21.89], [6.839, 0.14, 21.694], [1.59, 0.098, 23.646], [5.094, 3.978, 22.177], [3.34, 5.386, 21.692], [8.4, 3.189, 16.141], [2.591, 4.752, 17.774], [6.844, 6.64, 23.278], [6.838, 5.389, 21.692], [7.003, 5.493, 19.662], [3.411, 2.316, 18.532], [1.601, 9.531, 20.033], [5.094, 0.097, 23.649], [6.955, 7.906, 14.394], [6.845, 8.113, 21.89], [5.226, 1.551, 19.87], [10.331, 5.39, 21.693], [8.655, 2.908, 18.112], [10.288, 0.322, 19.482], [10.343, 2.864, 21.89], [3.344, 1.391, 23.277], [5.275, 2.986, 18.279], [5.093, 5.346, 23.648], [8.359, 7.071, 16.669], [8.588, 4.183, 20.012], [1.587, 4.182, 20.044], [0.804, 5.775, 15.385], [4.176, 8.169, 14.066], [10.256, 1.645, 17.749], [4.041, 8.75, 11.71], [3.02, 6.159, 16.102], [6.411, 6.949, 12.003], [8.642, 1.496, 19.716], [10.313, 7.73, 15.745], [7.788, 1.101, 13.499], [7.278, 5.215, 15.894], [3.383, -0.241, 15.649], [9.367, 1.654, 14.78], [6.827, 1.778, 17.982], [3.602, 7.152, 18.372], [6.904, 4.374, 18.009], [4.138, 1.929, 12.141], [6.551, 4.699, 11.593], [7.907, 0.381, 10.954], [10.136, 9.825, 14.825], [5.272, 6.405, 15.762]]}, "run_times": ["melt and quench of 2 cells with the learned potential PET-MAD, 64 runs (164 atoms): 2,354 to 4,982 s each on 4 vCPUs (AMD EPYC, Intel Xeon).", "r²SCAN relaxation in VASP, 128 runs (164 atoms): 1,077 to 14,718 s each on 16 vCPUs (AMD EPYC, Intel Xeon).", "HSE06 single point in VASP, 4 runs (164 atoms): 1,086 to 1,858 s each on 16 vCPUs (AMD EPYC)."]}